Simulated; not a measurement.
{"formula": "C18H30N12NiO8S6", "space_group": "P-1", "property": "refractive index and optical absorption", "method": {"name": "r²SCAN+rVV10 by independent particles, moved to HSE06's gap, without excitons, local fields, phonons or spin–orbit coupling", "program": "dft"}, "notes": ["The onsets rest on HSE06's gap, which is too narrow in such crystals, and leave out excitons, which lower a real edge and so take back much of that error, or reverse it. In our two tests, that gap lay 0.3 and 0.4 eV above the measured edge of absorption.", "Coordinates of k are in the reciprocal axes of the conventional cell."], "caution": "Some of these results are doubtful; see the notes after them.", "values": {"refractive_index_at_long_wavelengths": 1.82, "electronic_permittivity": 3.32, "refractive_index_at_589_nm": 1.88, "refractive_index_at_589_nm_by_polarisation": {"at 26° from a": 1.68, "at 14° from c": 1.84, "at 33° from b": 2.1}, "birefringence_at_long_wavelengths": 0.352, "birefringence_at_589_nm": 0.42, "abbe_number": 18, "onset_of_direct_absorption_at_1_per_μm_eV": 3.47, "onset_above_band_gap_eV": 0.01, "onset_of_direct_absorption_at_10_per_μm_eV": 4.17, "direct_absorption_at_589_nm_per_μm": 0, "efficiency_of_an_ideal_solar_cell_0.5_μm_thick_by_direct_absorption_percent": 0.7}, "structure": {"cell": {"a": 7.185, "b": 9.851, "c": 11.087, "alpha": 86.13, "beta": 77.76, "gamma": 75.56}, "sites": [["Ni", "1a", 0, 0, 0], ["C", "2i", 0.0068, 0.1776, 0.4604], ["C", "2i", 0.018, 0.7467, 0.6474], ["C", "2i", 0.0813, 0.7604, 0.4259], ["C", "2i", 0.1284, 0.6086, 0.6422], ["C", "2i", 0.1904, 0.6228, 0.4202], ["C", "2i", 0.2155, 0.5433, 0.5279], ["C", "2i", 0.3193, 0.8357, 0.1147], ["C", "2i", 0.3262, 0.3978, 0.5191], ["C", "2i", 0.4361, 0.8669, 0.6917], ["O", "2i", 0.0151, 0.6142, 0.88], ["O", "2i", 0.0969, 0.387, 0.7821], ["O", "2i", 0.3314, 0.4643, 0.0626], ["O", "2i", 0.3555, 0.5002, 0.7982], ["N", "2i", 0.045, 0.8074, 0.0437], ["N", "2i", 0.2199, 0.749, 0.0876], ["N", "2i", 0.3914, 0.3396, 0.4132], ["N", "2i", 0.4485, 0.7959, 0.797], ["N", "2i", 0.4771, 0.7864, 0.162], ["N", "2i", 0.4891, 0.2034, 0.4148], ["H", "2i", 0.0503, 0.2058, 0.264], ["H", "2i", 0.0462, 0.7447, 0.9721], ["H", "2i", 0.0684, 0.207, 0.8867], ["H", "2i", 0.0602, 0.8193, 0.3417], ["H", "2i", 0.0976, 0.0715, 0.4556], ["H", "2i", 0.2099, 0.4317, 0.0818], ["H", "2i", 0.2561, 0.5726, 0.3322], ["H", "2i", 0.261, 0.6396, 0.0937], ["H", "2i", 0.3588, 0.4751, 0.9731], ["H", "2i", 0.3508, 0.3391, 0.6035], ["H", "2i", 0.4037, 0.8509, 0.8756], ["H", "2i", 0.4565, 0.145, 0.8085], ["H", "2i", 0.5219, 0.6825, 0.1843], ["H", "2i", 0.4901, 0.3085, 0.201], ["H", "2i", 0.5138, 0.8536, 0.5041], ["S", "2i", 0.1508, 0.5195, 0.785], ["S", "2i", 0.2417, 0.0119, 0.0827], ["S", "2i", 0.3248, 0.0401, 0.6851]], "relaxed_in": "r²SCAN+rVV10", "starting_structure": "a measured one from the Crystallography Open Database"}, "ground_state": {"method": "r²SCAN+rVV10", "program": "dft", "energy_above_hull_meV_per_atom": 197, "magnetic_order": "none"}, "notes_on_the_results": {"notes": ["The shift to HSE06's gap, of 1.47 eV, is probably set by d or f levels. It would then be false for the other transitions, and this spectrum far from the real one.", "Every transition is moved up by 1.47 eV, which makes the least direct gap 3.47 eV, as in HSE06. That is also its band gap, to within 0.02 eV.", "The transition across r²SCAN+rVV10's least direct gap, at the zone-boundary point k = (0.5, 0, 0.5), is forbidden or nearly so: its Kane energy 2|p|²/m is under 0.01 eV. The first transition at that point whose mean Kane energy is 1 eV or more lies 0.99 eV higher.", "Some polarisation reaches 1 per μm at 3.47 eV, and at 4.44 eV all of them do, a spread of 0.97 eV. The first polarisation lies at 3° from a and the last at 42° from c, 68° apart. In between, the strongest absorption falls back to 0.00 per μm, at 3.68 eV.", "Up to 10 eV, the mean ε₂, smoothed by 0.1 eV, has peaks of 7.2 at 4.5 eV, 3.0 at 5.5 eV and 3.1 at 7.1 eV.", "If this gap lies between the filled and the empty d levels of Ni, HSE06 may overstate it, since in pyrite it sets such levels over 1 eV farther apart than GW does (Zhang and Jiang, 2021, Front. Chem. 9, 747972). The onsets would then be too high, and the index too low.", "The remaining notes are on the crystal's structure and ground state.", "In our tests on crystals of molecules, so narrow a gap in r²SCAN+rVV10 was typically 40 to 50% narrower than HSE06's."], "on_the_method": {"known_error": "In our test on pyrite, in which so large a shift was set by d levels, this method put the edge of absorption over 1 eV too high."}}, "run_times": {"this_property": ["HSE06 single point with band energies (75 atoms, 12 k-points, bands at 6 k-points): 56 s on 32 vCPUs (Intel Xeon).", "r²SCAN+rVV10 single point with independent-particle optics (75 atoms, 24 k-points, 12-point k-mesh for the optics, 317 bands, k·p interpolation between the k-points): 37 s on 16 vCPUs (AMD EPYC).", "r²SCAN+rVV10 single point with independent-particle optics (75 atoms, 24 k-points, 1 k-point for the optics, 102 empty bands): 53 s on 16 vCPUs (Intel Xeon).", "Together these used 54 vCPU-minutes."]}}